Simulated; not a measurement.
{"formula": "AgAlSe2", "space_group": "P4_2/m", "property": "Seebeck coefficient against doping and temperature", "of": {"carriers": "electrons"}, "method": {"name": "Boltzmann equation at a constant relaxation time, on HSE06's bands with spin–orbit coupling, as our own script fitted them to its levels and r²SCAN's", "program": "The DFT code and BoltzTraP2 26.3.1", "known_error": "In our only tests with gaps over 1 eV in r²SCAN, on three oxides and TiCoSb, whose gaps reach 2.2 eV, it fell short of all 14 measured coefficients, typically by a third."}, "notes": ["BoltzTraP2 interpolated the bands from 203 k-points that symmetry leaves distinct, and misses further points near the edges by about 1 meV.", "Each mass is that of one parabolic band with as many electrons and the same conductivity or Seebeck coefficient.", "The values without an axis are for grains of all orientations side by side.", "While one sign of carrier conducts, the coefficient depends on how the relaxation time changes with energy, and not on its length. The second set of values has scattering in proportion to the density of states, which in doped crystals missed measurements by more, nearly always falling short, and sometimes had the wrong sign.", "Doping only moves the Fermi level in the static crystal's bands, which is crude at 10²¹ per cm³. Phonon drag and polarons are left out, and whether the crystal can be so doped or so heated isn't calculated.", "The remaining notes are on the crystal's structure and ground state.", "r²SCAN+rVV10 puts Cu's and Ag's filled d levels too high, so such a compound's gap is typically 0.6 to 1.1 eV too narrow, and can close."], "structure": {"cell": {"a": 6.095, "c": 6.073}, "sites": [["Ag", "2c", 0, 0.5, 0], ["Al", "2e", 0, 0, 0.25], ["Se", "4j", 0.2521, 0.177, 0]], "relaxed_in": "r²SCAN+rVV10", "starting_structure": "a calculated one from the Open Quantum Materials Database"}, "values": {"net_doping_per_cm3": [1e+18, 1e+19, 1e+20, 1e+21], "seebeck_coefficient_microvolt_per_K": {"300 K": [-439, -244, -79, -52], "600 K": [-521, -324, -142, -89], "900 K": [-587, -390, -208, -119]}, "seebeck_coefficient_with_scattering_by_density_of_states_microvolt_per_K": {"300 K": [-404, -213, -61, -22], "600 K": [-481, -284, -96, -5], "900 K": [-521, -323, -129, -9]}, "seebeck_coefficient_by_axis_microvolt_per_K": {"a": {"300 K": [-441, -245, -79, -44], "600 K": [-523, -326, -145, -80], "900 K": [-590, -393, -210, -113]}, "c": {"300 K": [-436, -242, -79, -66], "600 K": [-518, -321, -136, -102], "900 K": [-583, -386, -205, -128]}}, "conductivity_over_relaxation_time_1e18_per_ohm_m_s": {"300 K": [0.048, 0.48, 5.3, 35], "600 K": [0.05, 0.5, 5.1, 36], "900 K": [0.048, 0.48, 4.6, 35]}, "conductivity_over_relaxation_time_by_axis_1e18_per_ohm_m_s": {"a": {"300 K": [0.04, 0.41, 4.5, 32], "600 K": [0.043, 0.43, 4.4, 32], "900 K": [0.042, 0.42, 4.1, 31]}, "c": {"300 K": [0.062, 0.62, 6.8, 42], "600 K": [0.064, 0.64, 6.4, 44], "900 K": [0.06, 0.6, 5.8, 44]}}, "fermi_level_above_the_conduction_band_bottom_eV": {"300 K": [-0.07, 0.0, 0.12, 0.41], "600 K": [-0.19, -0.06, 0.11, 0.4], "900 K": [-0.33, -0.15, 0.06, 0.38]}, "conductivity_mass_in_electron_masses": {"300 K": [0.59, 0.58, 0.53, 0.81], "600 K": [0.56, 0.56, 0.56, 0.79], "900 K": [0.59, 0.59, 0.61, 0.79]}, "seebeck_mass_in_electron_masses": {"300 K": [0.65, 0.65, 0.59, 1.8], "600 K": [0.62, 0.62, 0.61, 1.6], "900 K": [0.69, 0.69, 0.74, 1.5]}, "highest_power_factor_over_relaxation_time_1e10_W_per_m_K2_s": {"300 K": 9.6, "600 K": 28, "900 K": 51}, "doping_at_that_power_factor_per_cm3": {"300 K": 1e+21, "600 K": 1e+21, "900 K": 1e+21}, "seebeck_coefficient_at_that_power_factor_microvolt_per_K": {"300 K": -52, "600 K": -89, "900 K": -119}, "with_a_coefficient_of_at_least_100_microvolt_per_K": {"highest_power_factor_over_relaxation_time_1e10_W_per_m_K2_s": {"300 K": 3.7, "600 K": 11}, "doping_at_that_power_factor_per_cm3": {"300 K": 4e+19, "600 K": 2e+20}, "seebeck_coefficient_at_that_power_factor_microvolt_per_K": {"300 K": -137, "600 K": -100}}, "gap_of_these_bands_eV": 3.25}, "ground_state": {"method": "r²SCAN+rVV10", "program": "dft", "energy_above_hull_meV_per_atom": 97, "magnetic_order": "none"}, "notes_on_the_results": {"notes": ["The bands are r²SCAN's, corrected by a fit to HSE06's own levels at 36 k-points. Near the edges the fit misses a point that is left out of it by about 4 meV, on average.", "The bands have a gap of 3.25 eV, against a gap of 2.73 eV in r²SCAN with spin–orbit coupling.", "Within 0.3 eV of their bottom, the conduction bands have minima at Γ (one valley).", "The highest power factor is sought among the dopings of 10¹⁷ to 10²¹ per cm³ that give the coefficient the carriers' own sign, and leave the Fermi level within 0.5 eV of the gap. At 300, 600 and 900 K it is still rising at one of those limits. At 300 and 600 K its coefficient is under 100 μV/K in size, so the carriers' own conduction of heat would leave a poor thermoelectric.", "The remaining notes are on the crystal's structure and ground state.", "The crystal lies 97 meV per atom above another structure of this formula, a measured one (COD 1509160) in space group I-42d."]}, "run_times": {"this_property": ["r²SCAN single point, 2 runs (8 atoms): 4 s (48 k-points) and 7 s (180 k-points) on 4 vCPUs (AMD EPYC).", "r²SCAN single point with band energies, 3 runs (8 atoms, 48 k-points): from 7 s (bands at 6 k-points) to 11 s (bands at 62 k-points) on 4 vCPUs (AMD EPYC), summing to 26 s.", "r²SCAN+SOC single point with band energies, 3 runs (8 atoms, 48 k-points): from 10 s (bands at 33 k-points) to 26 s (bands at 104 k-points) on 16 vCPUs (AMD EPYC), summing to 62 s.", "r²SCAN+SOC single point with band energies (8 atoms, 48 k-points, bands at 6 k-points): 17 s on 4 vCPUs (AMD EPYC).", "Gaussian-process model of a hybrid's correction to the bands, 3 runs: 1 to 2 s each on 4 vCPUs (AMD EPYC), summing to 5 s.", "HSE06+SOC single point with band energies, 2 runs (8 atoms, 3×3×3 k-mesh, light settings): 61 s (bands at 12 k-points) and 73 s (bands at 18 k-points) on 16 vCPUs (AMD EPYC).", "BoltzTraP2, band interpolation and Boltzmann transport (8 atoms, 11 bands, 203 irreducible k-points): 5 s on 4 vCPUs (AMD EPYC).", "BoltzTraP2, band interpolation and search for valleys (8 atoms, 11 bands, 203 irreducible k-points): 3 s on 4 vCPUs (AMD EPYC).", "Together these used 57 vCPU-minutes."]}}